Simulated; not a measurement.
{"formula": "Cr2O3", "space_group": "Pbcn", "property": "electric field gradients and quadrupole couplings", "method": {"name": "r²SCAN+U (U = 1 eV on Cr)", "program": "dft", "known_error": "In our tests on 74 crystals, none a known magnet or with a U, 83 quadrupole couplings lay typically 10% from the measured ones, but small ones can be far off, and in four salts with nearly degenerate d orbitals Fe's Mössbauer splittings were mostly 1.6 to 3 times too large."}, "notes": ["The gradients are for atoms at rest. Vzz is the tensor's principal value of largest size. A coupling is the size of eQVzz/h, for the isotope's tabulated quadrupole moment Q (Stone, IAEA, INDC(NDS)-0833, 2021). A site's number counts its element's sites in the structure's order.", "The gradients are those of the magnetic state, whose order, uneven filling of the orbitals or slight distortion can give a site a gradient or an asymmetry that the structure's symmetry forbids. Where it makes a site's atoms differ, the largest is given. An NQR line leaves out the hyperfine field of that order, which would split it.", "The remaining notes are on the crystal's structure and ground state.", "In our tests on oxides, the gap in r²SCAN with a U missed measured ones by 0.5 eV on average, and was about as often too wide as too narrow.", "r²SCAN+U can choose the wrong magnetic order, or give one to a crystal that really has none."], "caution": "Some of these results are doubtful; see the notes after them.", "structure": {"cell": {"a": 7.188, "b": 5.031, "c": 5.207}, "sites": [["Cr", "8d", 0.1048, 0.2497, 0.0355], ["O", "4c", 0, 0.5524, 0.25], ["O", "8d", 0.152, 0.1083, 0.3952]], "relaxed_in": "r²SCAN+U (U = 1 eV on Cr)", "starting_structure": "a calculated one from the Alexandria database"}, "values": {"sites": {"Cr": {"Vzz_1e21_V_per_m2": 1.62, "asymmetry": 0.85, "isotope": "53Cr", "quadrupole_coupling_size_MHz": 5.87, "highest_NQR_line_MHz": 3.26}, "O1": {"Vzz_1e21_V_per_m2": -3.8, "asymmetry": 0.13, "Vzz_axis": "along a", "isotope": "17O", "quadrupole_coupling_size_MHz": 2.36, "highest_NQR_line_MHz": 0.704}, "O2": {"Vzz_1e21_V_per_m2": -2.94, "asymmetry": 0.38, "Vzz_axis": "at 77° to its shortest bond (to Cr)", "isotope": "17O", "quadrupole_coupling_size_MHz": 1.82, "highest_NQR_line_MHz": 0.532}}}, "ground_state": {"method": "r²SCAN+U", "program": "dft", "energy_above_hull_meV_per_atom": 50, "magnetic_order": "antiferromagnetic"}, "notes_on_the_results": {"notes": ["By Löwdin's projections, O1's p orbital along the axis of Vzz holds 1.73 electrons, and the two across it 1.65 each on average; O2's p orbital along the axis of Vzz holds 1.73 electrons, and the two across it 1.66 each on average. These counts move charge from anions to cations, so they compare only between sites with like neighbours, and to about 0.03 electron. In our tests an imbalance of under 0.2 electron followed the gradient poorly.", "Where the asymmetry is near 1, Vzz's sign and axis say little.", "The remaining notes are on the crystal's structure and ground state.", "The crystal lies 50 meV per atom above another structure of this formula, a measured one (COD 9015000) in space group R-3c."]}, "run_times": {"this_property": ["r²SCAN+U single point with electric field gradients (20 atoms, 200 k-points, spin-polarised): 47 s on 16 vCPUs (Intel Xeon).", "r²SCAN+U single point (20 atoms, 200 k-points, spin-polarised): 92 s on 16 vCPUs (Intel Xeon).", "Together these used 37 vCPU-minutes."]}}